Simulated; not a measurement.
{"formula": "RbTl2NpCl6", "space_group": "R3", "property": "relaxed structure and formation energy", "method": {"name": "r²SCAN+rVV10", "program": "dft", "known_error": "On compounds of Pa to Cm in our tests, with or without rVV10, it missed over 50 measured formation enthalpies by 0.07 to 0.08 eV per atom and 147 volumes by 2.2% on average."}, "notes": ["A learned potential took the relaxation's first steps, and DFT finished it. No distortion of lower symmetry was looked for, except any that an order of spins or orbitals brings, so the crystal may be unstable against one.", "The values with spin–orbit coupling rest on a further run, with no atom moved and the spins started along c. All the others leave it out. With Pa to Cm we haven't tested the coupling's effect on the formation energy against measurement, and it can differ much between functionals and between programs.", "The hull is built from a list of measured and predicted phases of these elements, in the same method. Most of those were relaxed by a learned potential and then loosely by DFT, which in a few left the potential's cell as it was.", "In our tests the cohesive energies of Th to Cm missed by up to 1 eV per atom.", "Without spin–orbit coupling, which lowers free atoms of Tl, Pb, Bi and Po, the cohesive energy is too high.", "A label such as Tl1 counts that element's sites, in the structure's order.", "The formation energy is relative to bcc Rb, hcp Tl, α-Np and Cl₂ molecules.", "Our list of phases has no other structure of this formula, so none was compared.", "A partly filled 5f shell has several states in r²SCAN, and a calculation can end in one that is up to 0.1 eV per atom above the lowest, with another gap and another ranking of the magnetic orders.", "The moments on neptunium are the spins alone, without the orbital moment, which opposes the spin and is usually as large or larger. The real moments on neptunium, and their order, may be quite different, or they may vanish.", "Neptunium has no stable isotope, so this crystal is radioactive.", "With spin–orbit coupling a gap in r²SCAN+rVV10 is usually too narrow, so it needn't be nearer the real one than the gap without.", "r²SCAN+rVV10 can choose the wrong magnetic order, or give one to a crystal that really has none."], "caution": "Some of these results are doubtful; see the notes after them.", "structure": {"cell": {"a": 7.964, "c": 18.542}, "sites": [["Rb", "3a", 0, 0, 0], ["Tl", "3a", 0, 0, 0.2265], ["Tl", "3a", 0, 0, 0.7426], ["Np", "3a", 0, 0, 0.518], ["Cl", "9b", -0.0052, 0.7358, 0.616], ["Cl", "9b", 0.0696, 0.3449, 0.1112]], "relaxed_in": "r²SCAN+rVV10", "before_relaxation": {"source": "a calculated one from the Alexandria database", "space_group": "R3", "cell": {"a": 7.93, "c": 20.602}, "sites": [["Rb", "3a", 0, 0, 0], ["Tl", "3a", 0, 0, 0.208], ["Tl", "3a", 0, 0, 0.7151], ["Np", "3a", 0, 0, 0.5096], ["Cl", "9b", 0.0078, 0.7374, 0.5961], ["Cl", "9b", 0.0658, 0.3532, 0.106]]}}, "values": {"formation_energy_eV_per_atom": -1.908, "energy_above_hull_meV_per_atom": 67, "cohesive_energy_eV_per_atom": 3.74, "band_gap_eV": 1.91, "gap_is_direct": false, "least_direct_gap_eV": 1.92, "density_g_per_cm3": 4.62, "volume_Å3_per_atom": 33.95, "magnetic_order": "ferromagnetic", "kind_of_order_is_decided_in_this_method": false, "net_moment_μB_per_formula_unit": 4.0, "formation_energy_with_spin_orbit_eV_per_atom": -1.849, "band_gap_with_spin_orbit_eV": 1.79, "dimensions_of_bonding": 3, "is_polar": true, "nearest_neighbours_Å": {"Np–Cl": 2.73, "Tl–Cl": 3.13, "Rb–Cl": 3.15}, "neighbours": {"Rb": "6 Cl (3 at 3.15 and 3 at 3.25 Å) [RbCl₆ octahedron, angles 78 to 112°]", "Tl1": "6 Cl (3 at 3.13 and 3 at 3.30 Å)", "Tl2": "6 Cl (3 at 3.14 and 3 at 3.23 Å)", "Np": "6 Cl (3 at 2.73 and 3 at 2.76 Å) [NpCl₆ octahedron, angles 82 to 97°]", "Cl1": "1 Np at 2.76 Å, 2 Tl at 3.13 and 3.14 Å and 1 Rb at 3.15 Å", "Cl2": "1 Np at 2.73 Å, 2 Tl at 3.23 and 3.30 Å and 1 Rb at 3.25 Å"}, "lowest_mixture_of_other_formulas": [{"formula": "Rb2NpCl5", "space_group": "Pnma", "share_of_atoms": 0.4, "formation_energy_eV_per_atom": -2.46, "structure_is_by_analogy": true}, {"formula": "Tl2NpCl5", "space_group": "Pnma", "share_of_atoms": 0.4, "formation_energy_eV_per_atom": -1.872, "structure_is_from": "Alexandria"}, {"formula": "TlCl", "space_group": "Pm-3m", "share_of_atoms": 0.2, "formation_energy_eV_per_atom": -1.214, "structure_is_from": "the Materials Project"}], "energy_above_that_mixture_meV_per_atom": 67}, "notes_on_the_results": {"notes": ["The crystal's relaxation moved far from the starting structure.", "Through its 6 Cl, Tl1 shares edges with 3 Np, and corners with 6 Tl (Tl–Cl–Tl 111 to 131°). Through its 6 Cl, Tl2 shares a face with 1 Np, and corners with 6 Tl (Tl–Cl–Tl 111 to 131°) and 3 Np. Through its 6 Cl, Np shares a face with 1 Tl, edges with 3 Tl, and corners with 3 Tl. That count leaves out Rb.", "The magnetic order is undecided, since the lowest states are too close to rank with confidence. The spins lie 7.7 Å or more apart and hardly couple, so they would be paramagnetic at all but the lowest temperatures.", "The band gap is indirect, from Γ to the zone-boundary point k = (0, 0.5, 1). Both edges of the gap belong to the majority spin. The least direct gap within one spin lies at the zone-boundary point k = (0, 0.5, 1). r²SCAN puts the filled 5f levels of neptunium too high and the empty ones too low, so the real gap may be much wider than r²SCAN's, as it was by 1.5 to 2 eV in our tests of three dioxides. Here k is in the reciprocal axes of the conventional cell."]}, "run_times": {"relaxation_and_ground_state": ["The learned potential PET-OMat, first guess at the structure, which DFT may not use (10 atoms): 11 s on 4 vCPUs (Intel Xeon).", "r²SCAN+rVV10 single point, 4 runs (10 atoms, spin-polarised): from 40 s (3×3×3 k-mesh, light settings) to 2.0 min (3×3×3 k-mesh) on 4 vCPUs (Intel Xeon), summing to 4.3 min.", "r²SCAN+rVV10 single point, 6 runs (20 atoms, spin-polarised, light settings): from 14 s (16 k-points) to 62 s (32 k-points) on 16 vCPUs, summing to 4.1 min.", "r²SCAN+rVV10 relaxation, 7 runs (spin-polarised): from 56 s (10 atoms, 3×3×3 k-mesh, 2 steps) to 16 min (20 atoms, 18 k-points, 12 steps) on 16 vCPUs (Intel Xeon), summing to 35 min.", "r²SCAN+rVV10 single point with band energies, 2 runs (10 atoms, 128 k-points, spin-polarised): 95 s (bands at 46 k-points) and 3.0 min (bands at 49 k-points) on 16 vCPUs (Intel Xeon).", "r²SCAN+rVV10 single point with band energies (10 atoms, 3×3×3 k-mesh, bands at 11 k-points, spin-polarised): 1.9 min on 4 vCPUs (Intel Xeon).", "r²SCAN+rVV10+SOC single point with band energies, 2 runs (10 atoms, 3×3×3 k-mesh): 2.0 min (bands at 11 k-points) and 7.0 min (with a search for the band edges over many further k-points) on 16 vCPUs (Intel Xeon).", "Together these used 14 vCPU-hours."]}}